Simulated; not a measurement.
{"formula": "Ta3Nb3Rh2", "space_group": "Pmm2", "property": "plasma frequency and Fermi velocity", "method": {"name": "r²SCAN", "program": "The DFT code and BoltzTraP2 26.3.1", "known_error": "In our tests on 28 metals, its plasma frequencies missed the measured ones by 13% in the median and were mostly too high, most of all in the magnets Fe and FeSn, at 1.7 and 2.6 times the measured."}, "notes": ["BoltzTraP2 interpolated the bands from 250 irreducible k-points. The sums over the Fermi surface are at 300 K, without spin–orbit coupling. The plasma frequency is Drude's, unscreened. All electrons are taken to have one mean free path λ, which isn't calculated. Correlations that make electrons heavier are left out."], "values": {"plasma_frequency_eV": 3.73, "rms_fermi_velocity_1e5_m_per_s": 4.5, "resistivity_times_mean_free_path_1e-16_ohm_m2": 16.5, "lowest_plasma_frequency_eV": 3.7, "highest_plasma_frequency_eV": 3.76, "resistivity_times_mean_free_path_along_best_axis_1e-16_ohm_m2": 15.7, "resistivity_times_mean_free_path_along_worst_axis_1e-16_ohm_m2": 17.7}, "structure": {"cell": {"a": 5.114, "b": 5.172, "c": 5.146}, "sites": [["Ta", "1a", 0, 0, 0], ["Ta", "2h", 0.5, 0.2496, 0.2486], ["Nb", "1a", 0, 0, 0.4983], ["Nb", "2f", 0.2504, 0.5, 0.7494], ["Rh", "1b", 0, 0.5, 0.2473], ["Rh", "1c", 0.5, 0, 0.7511]], "relaxed_in": "r²SCAN", "starting_structure": "a calculated one from the Open Quantum Materials Database"}, "ground_state": {"method": "r²SCAN", "program": "dft", "energy_above_hull_meV_per_atom": 0, "magnetic_order": "none"}, "notes_on_the_results": {"notes": ["The plasma frequency is 3.76 eV along b, 3.74 along c and 3.70 along a, with a root mean square of 3.73. On their own k-mesh, these sums have 0.45 states per eV and atom at the Fermi level.", "The resistivity times λ is 15.7 × 10⁻¹⁶ Ω m² along b, 16.2 along c and 17.7 along a, with a harmonic mean of 16.5."]}, "run_times": {"this_property": ["r²SCAN single point with band energies (8 atoms, 320 k-points, bands at 112 k-points): 36 s on 4 vCPUs (AMD EPYC).", "r²SCAN single point with band energies, 2 runs (8 atoms, 320 k-points): 16 s (bands at 250 k-points) and 20 s (bands at 320 k-points) on 16 vCPUs (AMD EPYC).", "BoltzTraP2, band interpolation and Boltzmann transport, 2 runs (8 atoms, 8 bands): 7 s (112 irreducible k-points) and 10 s (250 irreducible k-points) on 4 vCPUs (AMD EPYC).", "Together these used 13 vCPU-minutes."]}}